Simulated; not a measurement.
{"defect": "W in place of Hf", "place": "5.9 Å into the amorphous HfO₂ from interface 1, monolayer WSe₂ under amorphous HfO₂", "stack": "amorphous HfO₂ on monolayer WSe₂", "series": ["W on the Hf site of amorphous HfO₂ in a stack of amorphous HfO₂ on monolayer WSe₂, by its depth at interface 1, monolayer WSe₂ under amorphous HfO₂"], "model": "The clean cell has 210 atoms and is 13.2 × 11.4 Å in the plane. It repeats 6 Å of monolayer WSe₂ and 14 Å of amorphous HfO₂, with no vacuum. The periodic stack alternates unstrained monolayer WSe₂ with amorphous HfO₂, whose outermost O atoms are 12 Å apart, across van der Waals gaps. Two Se atoms have weak bonds, of 3.2 and 3.3 Å, to exposed Hf. The oxide's faces have 2.7 hydroxyl groups per nm². The oxide was melted and quenched alone, between flat walls, on the learned potential NEP89, and then annealed on the learned potential PET-MAD, while a restraint kept the film from polarising along the normal. This one was chosen from 8 that r²SCAN+rVV10 relaxed, by their energies, gaps, built-in fields and odd coordinations. r²SCAN+rVV10 aged it by keeping whichever of 126 local disturbances lowered it, and relaxed its atoms and its period. It is one model of many possible local structures.", "method": "Plane-wave PAW DFT in our DFT code, with waves that fade out about a cutoff of 510 eV and end at 561, the one k-point (¼, ¼, ¼) and 0.01 eV of Gaussian smearing. The meta-GGA r²SCAN and the screened hybrid HSE06 each relaxed all the atoms, at a fixed lattice. In this stack r²SCAN has rVV10 and HSE06 has D3(BJ), and the others have no dispersion. In the model that corrects for periodic images, the sheet has its bulk crystal's permittivities over one layer's spacing, and a further 0.6 Å of vacuum, with smoothed edges, parts it from the insulator on each side. That width was fitted to the far atoms' potentials in 58 charged states of such stacks with glasses, and in five with h-BN. The learned potential PET-MAD, which knows no charge, relaxed 44 starts near this site and proposed 12 forms. Rough neutral single points, and then the relaxed states' orbitals, suggested which charges could be stable with the Fermi level between about -1.6 and 3.2 eV on HSE06's scale below. No charge past ±4 was tried, nor past ±2 in a cell that differs from the clean one only by an O atom or an added H. r²SCAN relaxed the likeliest forms, and some that were built by rule, with the charge +2, +1, 0, −1 or −2. In each charge that it held, it also relaxed any new form among the lowest two that another learned potential found from those forms and 32 or more distortions. That search had two rounds, whose starts and forms are counted together, repeats included. The second had more and other distortions, and handed up to twice as many forms to r²SCAN. HSE06 relaxed the lowest of them and further starts, with the charge +2, +1, 0, −1 or −2. Each charge's lowest state was then solved again, in every functional, with a free spin and a search for lower electronic states. A charge counts only if it stays at the defect. Its periodic images are removed by this study's own solution of Komsa and Pasquarello's model, with a Gaussian charge and a fitted dipole between layers of calculated permittivity, lined up at the far atoms. As a check, HSE06 relaxed each state again in a cell of twice the area, without that search. A layer's band edges are calculated apart, in the same functional on a k-mesh, and lined up by the potential at its inner atoms. They are the bulk material's, and lack a thin layer's confinement, though a monolayer's are those of the lone sheet. A crystal's have r²SCAN's shift from spin–orbit coupling, which nothing else has, and a glass's lie in the tails of its bands. No energy has vibrations or temperature.", "known_errors": "Against 10 measured levels of dangling bonds at Si and SiC under SiO₂, HSE06 was 0.58 eV off on average (28% of the gap). That failed our check, as it did no better between like cases than predicting no change. On Si its +1/0 levels were on average 0.31 eV too low (28%), and its 0/−1 levels 0.13 eV too high (12%). On SiC those of a C adatom over a second-layer C, which may not be the measured centre, were 2.01 eV too high (62%). Against 46 measured levels of main-group defects in bulk crystals, placed in the middle of such stacks' channels, HSE06 gave a value for 43, and was 0.13 eV off on average (7% of the gap). That missed our marks, but beat predicting no change between like cases. Against 24 measured levels of transition metals placed likewise, HSE06 was 0.18 eV off on average (13% of the gap). That passed our check. Against 9 measured levels in insulators, which are less surely assigned, HSE06 gave a value for 7, and was 0.54 eV off on average (8% of the insulator's calculated gap), mostly too low. That missed our marks, but beat predicting no change between like cases. Against 36 measured valence offsets at insulators, HSE06 was 0.73 eV off on average (36% of their size), mostly too low. That missed our marks, but beat predicting no change between like cases. HSE06's isotropic hyperfine couplings were a median of 22% from 9 measured ones. That missed our marks, but beat predicting no change between like cases. A 4×4 k-mesh moved r²SCAN's formation energies of seven defects by up to 0.03 eV (about 1%) in a stack on Si that is 12 Å wide, and a Si vacancy's by 0.18 eV (about 5%) in one of 11 Å. The search for forms had one round unless the method says two, and it can miss a lower one, above all in a glass. After one round, a harder search put some charge over 0.1 eV lower in r²SCAN in 18 of 70 random defects, by 0.55 eV on average (19% of those formation energies) and up to 1.3. After two, a third round did so in 8 of 50 others, by 0.47 eV on average (23% of those formation energies) and up to 1.0. A state with fewer than two unpaired electrons had our DFT code's light search for lower electronic states, and its standard one lowered none of 180 such states. In 139 defects, VASP's r²SCAN levels on the same structures differed by 0.02 eV on average (0.8% of the first layer's HSE06 gap).", "notes": ["In charge +1 the atoms ended in different forms in HSE06 and r²SCAN, so part of their difference is one of structure.", "In a cell of twice the area, charge −1 relaxed to other bonds, which is part of its change there.", "The defect may have further levels in its own layer's wider gap, since a charge whose orbital lies in the bands of monolayer WSe₂ can't be kept on it here.", "A level within about 1 eV of an edge of amorphous HfO₂ may be that of a carrier which the glass traps by itself, beside the defect.", "At a level outside the gap of monolayer WSe₂, one of the two charges would in time give its carrier to those bands. It stays at the defect here, since this thin cell's gap is wider or its own atoms hold it."], "conventions": "Edges, levels and orbitals count from each functional's own valence edge of monolayer WSe₂, where that layer comes nearest to the defect. A formation energy has the Fermi level there, and exchanges atoms with bcc W and hcp Hf. A solid element has its r²SCAN structure, a dense k-mesh, and no spin unless it's Cr, Mn, Fe, Co or Ni. A hybrid's energy for a metal is a doubtful zero, as the program often warned there of an unstable state, and its search lowered Co and Ni by 0.1 to 0.3 eV an atom. Atoms keep their numbers in the clean stack. The near atoms' places count from the defect's centre, with z across the layers. Each is at its periodic image nearest that, so a bond may cross the cell's edge. An IAO charge is an atom's charge in our DFT code's intrinsic atomic orbitals. A distortion leaves out any shift of the whole sheet against the film.", "the_site_in_the_clean_stack_in_HSE06": {"atoms": [{"atom": "Hf88", "bonds_angstrom": ["O 2.113", "O 2.120", "O 2.139", "O 2.145", "O 2.196", "O 2.206", "O 2.310"], "iao_charge": 1.59}]}, "band_edges_eV": {"HSE06": {"monolayer WSe₂": {"valence": 0.0, "conduction": 1.75}, "amorphous HfO₂": {"valence": -2.34, "conduction": 3.22}}, "HISS": {"monolayer WSe₂": {"valence": 0.0, "conduction": 1.82}, "amorphous HfO₂": {"valence": -2.87, "conduction": 3.49}}, "TASK": {"monolayer WSe₂": {"valence": 0.0, "conduction": 1.49}, "amorphous HfO₂": {"valence": -1.86, "conduction": 3.46}}, "r²SCAN": {"monolayer WSe₂": {"valence": 0.0, "conduction": 1.41}, "amorphous HfO₂": {"valence": -1.8, "conduction": 2.61}}}, "lowest held charges as the Fermi level rises through the gap of monolayer WSe₂": {"HSE06": ["+2", "+1", "0"], "HISS": ["+2", "+1", "0"], "TASK": ["+2", "+1", "0"], "r²SCAN": ["+2", "+1", "0"]}, "charge_transition_levels": [{"charges": "+2/+1", "eV": {"HSE06": 0.28, "HISS": 0.04, "TASK": 0.33, "r²SCAN": 0.16}, "against monolayer WSe₂": {"in the gap": ["HSE06", "HISS", "TASK", "r²SCAN"]}, "in_HSE06": {"both_charges_can_be_the_lowest": true, "from the edges of monolayer WSe₂, eV": {"over_valence": 0.28, "under_conduction": 1.47}, "from the edges of amorphous HfO₂, eV": {"over_valence": 2.62, "under_conduction": 2.93}, "at the fixed atoms of charge +2": {"vertical_level_eV": 1.27, "relaxation_energy_eV": 0.99}, "eV in a cell of twice the area": 0.26}}, {"charges": "+1/0", "eV": {"HSE06": 0.59, "HISS": 0.45, "TASK": 0.41, "r²SCAN": 0.41}, "against monolayer WSe₂": {"in the gap": ["HSE06", "HISS", "TASK", "r²SCAN"]}, "in_HSE06": {"both_charges_can_be_the_lowest": true, "note": "The two charges differ in their bonds, so the distortion and any relaxation energy include that rebonding, which may have a barrier.", "from the edges of monolayer WSe₂, eV": {"over_valence": 0.59, "under_conduction": 1.16}, "from the edges of amorphous HfO₂, eV": {"over_valence": 2.93, "under_conduction": 2.62}, "at the fixed atoms of charge +1": {"vertical_level_eV": 1.73, "relaxation_energy_eV": 1.14}, "at the fixed atoms of charge 0": {"vertical_level_eV": -0.39, "relaxation_energy_eV": 0.98}, "eV in a cell of twice the area": 0.54}}, {"charges": "0/−1", "eV": {"HSE06": 2.09, "HISS": 2.26, "TASK": 2.21}, "against monolayer WSe₂": {"over the conduction edge": ["HSE06", "HISS", "TASK"]}, "in_HSE06": {"both_charges_can_be_the_lowest": true, "mass_weighted_distortion_angstrom_root_u": 10.5, "note": "The two charges differ in their bonds, so the distortion and any relaxation energy include that rebonding, which may have a barrier.", "from the edges of monolayer WSe₂, eV": {"over_valence": 2.09, "under_conduction": -0.34}, "from the edges of amorphous HfO₂, eV": {"over_valence": 4.43, "under_conduction": 1.13}, "at the fixed atoms of charge −1": {"vertical_level_eV": 1.1, "relaxation_energy_eV": 0.99}, "eV in a cell of twice the area": 2.18}}], "U = E(q+1) + E(q−1) − 2E(q), in eV, by q": {"+1": {"HSE06": 0.31, "HISS": 0.41, "TASK": 0.08, "r²SCAN": 0.25}, "0": {"HSE06": 1.5, "HISS": 1.81, "TASK": 1.8}}, "charge_states": [{"charge": "+2", "formation_energy_eV": {"HSE06": 5.92, "HISS": 6.01, "r²SCAN": 5.99}, "in_HSE06": {"net_spin_moment_mu_B": 0, "atoms": [{"atom": "W211", "bonds_angstrom": {"O113": 1.863, "O99": 1.871, "O172": 1.968, "O141": 2.002, "O131": 2.058, "O121": 2.086, "O173": 2.209}, "iao_charge": 2.06}, {"atom": "Hf54", "bonds_angstrom": {"O114": 1.989, "O177": 2.056, "O191": 2.087, "O164": 2.106, "O127": 2.126, "O102": 2.248}, "iao_charge": 1.52, "iao_charge_in_the_clean_stack": 1.52}, {"atom": "O148", "bonds_angstrom": {"Hf75": 2.024, "Hf66": 2.065, "Hf92": 2.136}, "bond_angles_degrees": [100.2, 112.5, 146.0], "iao_charge": -0.76, "iao_charge_in_the_clean_stack": -0.78}, {"atom": "Hf65", "bonds_angstrom": {"O190": 1.907, "O144": 2.039, "O125": 2.047, "O187": 2.086, "O177": 2.167, "O183": 2.485}, "iao_charge": 1.55, "iao_charge_in_the_clean_stack": 1.55}, {"atom": "O178", "bonds_angstrom": {"Hf95": 2.129, "Hf62": 2.132, "Hf67": 2.187}, "bond_angles_degrees": [91.9, 101.0, 166.7], "iao_charge": -0.81, "iao_charge_in_the_clean_stack": -0.86}, {"atom": "Hf91", "bonds_angstrom": {"O138": 2.022, "O116": 2.049, "O189": 2.05, "O120": 2.054, "O126": 2.081, "O140": 2.432}, "iao_charge": 1.54, "iao_charge_in_the_clean_stack": 1.54}, {"atom": "O113", "bonds_angstrom": {"W211": 1.863, "Hf68": 2.187, "Hf82": 2.496}, "bond_angles_degrees": [109.8, 114.7, 133.6], "iao_charge": -0.73, "iao_charge_in_the_clean_stack": -0.81}], "new_bonds_angstrom": {"O99–W211": 1.87, "O113–W211": 1.86, "O121–W211": 2.09, "O131–W211": 2.06, "O141–W211": 2.0, "O172–W211": 1.97, "O173–W211": 2.21}, "broken_bonds_angstrom": {"Hf54–O148": 3.03, "Hf65–O178": 3.11, "Hf91–O113": 3.02}, "largest_move_of_a_host_atom_angstrom": {"within 5 Å": 0.37, "beyond": 0.42}, "localised_orbitals": [{"eV": 1.07, "spin": "both", "filling": 0.0, "share_on_the_near_atoms": 0.92, "largest_shares": {"W211": 0.56}}, {"eV": 1.34, "spin": "both", "filling": 0.0, "share_on_the_near_atoms": 0.91, "largest_shares": {"W211": 0.51, "O99": 0.1, "O113": 0.08}}], "included_correction_for_periodic_images_eV": 0.14, "near_atoms_angstrom": {"W211": [0.07, -0.03, 0.28], "O113": [-0.79, 1.13, -0.89], "O99": [-1.25, -1.33, 0.03], "O141": [1.09, -1.42, -0.74], "O173": [1.77, 1.07, -0.61], "O121": [0.28, 1.81, 1.24], "O172": [-0.48, -0.33, 2.15], "O131": [1.8, -0.43, 1.34], "O162": [-0.28, -0.89, -3.07], "Hf71": [3.21, -0.6, -0.29], "Hf52": [-0.02, -3.32, -0.45], "O116": [-2.38, 2.26, 0.94], "Hf68": [-1.23, 1.06, -3.03], "O140": [-3.03, -0.36, -1.71], "Hf82": [-0.94, 3.4, 0.14], "Hf77": [0.29, 1.44, 3.25], "Hf60": [1.32, -1.83, 2.78], "O138": [-3.9, 0.04, 0.87], "Hf91": [-3.74, 1.58, -0.43], "O127": [2.31, 2.11, 2.8], "O126": [-3.02, 2.06, -2.32], "O102": [0.71, 3.23, 4.36], "Hf66": [5.0, 0.6, 2.46], "O120": [-4.62, 3.27, 0.35], "Hf62": [-4.93, -0.03, 2.84], "O189": [-5.48, 1.19, -1.45], "O144": [4.89, -1.06, 3.68], "Hf54": [2.9, 2.87, 4.69], "O177": [4.22, 1.3, 4.6], "O148": [5.21, 2.63, 2.75], "Hf95": [-3.61, -1.35, 5.54], "O114": [1.94, 2.1, 6.26], "O178": [-5.34, -1.51, 4.31], "Hf75": [5.25, 4.46, 1.88], "O191": [2.76, 4.94, 4.55], "O125": [3.45, -0.94, 6.33], "O183": [-6.55, 0.81, 3.85], "Hf65": [5.26, -0.35, 5.56], "Hf92": [6.07, 2.65, 4.71], "O164": [4.6, 3.72, 5.59], "Hf67": [-6.11, -3.19, 5.49], "O187": [6.16, 1.32, 6.43], "O190": [6.02, -1.84, 6.47]}}, "change of HSE06's formation energy in a cell of twice the area, eV": 0.0, "higher_forms_without_the_electronic_search": {"r²SCAN": [{"eV_higher": 0.1, "net_spin_moment_mu_B": 0, "new_bonds_angstrom": {"Hf62–O117": 2.34, "Hf81–O194": 2.22, "Hf82–O156": 2.18, "Hf89–O161": 2.56, "Hf90–O99": 2.29, "Hf91–O163": 2.22, "O99–W211": 1.92, "O113–W211": 1.78, "O116–W211": 1.98, "O121–W211": 2.14, "O138–W211": 1.98, "O166–W211": 2.46, "O172–W211": 1.96}, "broken_bonds_angstrom": {"Hf51–O122": 3.26, "Hf54–O148": 3.5, "Hf62–O138": 3.57, "Hf62–O170": 3.52, "Hf63–O194": 3.36, "Hf65–O178": 3.47, "Hf70–O145": 3.2, "Hf80–O163": 2.87, "Hf82–O113": 3.15, "Hf86–O175": 3.31, "Hf86–O194": 3.31, "Hf87–O161": 3.4, "Hf91–O113": 3.15, "Hf91–O140": 3.47, "Hf95–O166": 3.44}}, {"eV_higher": 0.35, "net_spin_moment_mu_B": 0, "new_bonds_angstrom": {"Hf60–O141": 2.57, "Hf66–O131": 2.37, "Hf91–O163": 2.36, "O99–W211": 1.98, "O113–W211": 1.87, "O121–W211": 2.15, "O141–W211": 2.0, "O162–W211": 2.14, "O172–W211": 1.96, "O173–W211": 2.02}, "broken_bonds_angstrom": {"Hf51–O122": 3.63, "Hf54–O148": 3.15, "Hf65–O178": 3.13, "Hf80–O163": 2.91, "Hf86–O162": 3.24, "Hf91–O140": 2.96}}]}}, {"charge": "+1", "formation_energy_eV": {"HSE06": 6.2, "HISS": 6.06, "r²SCAN": 6.16}, "in_HSE06": {"net_spin_moment_mu_B": 1, "atoms": [{"atom": "W211", "bonds_angstrom": {"O99": 1.983, "O113": 1.99, "O172": 2.011, "O131": 2.053, "O141": 2.069, "O121": 2.094, "O173": 2.227}, "iao_charge": 1.87}, {"atom": "Hf54", "bonds_angstrom": {"O114": 1.995, "O177": 2.054, "O191": 2.087, "O164": 2.121, "O127": 2.121, "O102": 2.246}, "iao_charge": 1.52, "iao_charge_in_the_clean_stack": 1.52}, {"atom": "O148", "bonds_angstrom": {"Hf75": 2.03, "Hf66": 2.072, "Hf92": 2.138}, "bond_angles_degrees": [100.6, 112.5, 144.2], "iao_charge": -0.77, "iao_charge_in_the_clean_stack": -0.78}, {"atom": "Hf65", "bonds_angstrom": {"O190": 1.913, "O144": 2.034, "O125": 2.059, "O187": 2.09, "O177": 2.154, "O183": 2.479}, "iao_charge": 1.55, "iao_charge_in_the_clean_stack": 1.55}, {"atom": "O178", "bonds_angstrom": {"Hf95": 2.132, "Hf62": 2.157, "Hf67": 2.184}, "bond_angles_degrees": [91.9, 100.0, 166.9], "iao_charge": -0.82, "iao_charge_in_the_clean_stack": -0.86}], "new_bonds_angstrom": {"O99–W211": 1.98, "O113–W211": 1.99, "O121–W211": 2.09, "O131–W211": 2.05, "O141–W211": 2.07, "O172–W211": 2.01, "O173–W211": 2.23}, "broken_bonds_angstrom": {"Hf54–O148": 2.94, "Hf65–O178": 3.04}, "largest_move_of_a_host_atom_angstrom": {"within 5 Å": 0.24, "beyond": 0.32}, "hirshfeld_spins": {"W211": 0.77}, "hyperfine_couplings_MHz": [{"atom": "W211", "isotope": "W-183", "isotropic": -146.6, "principal_values": [-212.5, -143.0, -84.4]}, {"atom": "O141", "isotope": "O-17", "isotropic": -5.1, "principal_values": [-14.0, -2.4, 1.1]}, {"atom": "O113", "isotope": "O-17", "isotropic": 0.9, "principal_values": [-13.3, 7.2, 8.8]}, {"atom": "O99", "isotope": "O-17", "isotropic": 0.5, "principal_values": [-11.0, 5.1, 7.5]}], "localised_orbitals": [{"eV": -0.47, "spin": "up", "filling": 1.0, "share_on_the_near_atoms": 0.94, "largest_shares": {"W211": 0.58}}, {"eV": 1.48, "spin": "up", "filling": 0.0, "share_on_the_near_atoms": 0.92, "largest_shares": {"W211": 0.54, "O99": 0.08}}, {"eV": 1.91, "spin": "down", "filling": 0.0, "share_on_the_near_atoms": 0.9, "largest_shares": {"W211": 0.53}}, {"eV": 2.39, "spin": "down", "filling": 0.0, "share_on_the_near_atoms": 0.81, "largest_shares": {"W211": 0.51}}], "included_correction_for_periodic_images_eV": 0.02, "near_atoms_angstrom": {"W211": [0.06, -0.01, 0.31], "O113": [-0.83, 1.26, -0.93], "O99": [-1.34, -1.41, 0.14], "O141": [1.06, -1.45, -0.8], "O173": [1.76, 1.09, -0.62], "O121": [0.27, 1.85, 1.25], "O131": [1.79, -0.46, 1.32], "O172": [-0.49, -0.36, 2.21], "O162": [-0.28, -0.86, -3.11], "Hf71": [3.19, -0.61, -0.29], "Hf52": [-0.03, -3.29, -0.45], "O116": [-2.39, 2.23, 0.96], "Hf68": [-1.21, 1.08, -3.02], "Hf82": [-0.93, 3.33, 0.09], "O140": [-3.02, -0.36, -1.7], "Hf77": [0.29, 1.41, 3.24], "Hf60": [1.32, -1.84, 2.77], "O127": [2.32, 2.08, 2.79], "O102": [0.71, 3.21, 4.35], "Hf66": [4.99, 0.59, 2.45], "Hf62": [-4.93, -0.03, 2.82], "Hf54": [2.91, 2.85, 4.67], "O144": [4.89, -1.06, 3.67], "O177": [4.22, 1.27, 4.65], "O148": [5.15, 2.63, 2.79], "Hf95": [-3.6, -1.37, 5.51], "O114": [1.95, 2.1, 6.25], "O178": [-5.37, -1.51, 4.32], "Hf75": [5.24, 4.45, 1.89], "O191": [2.77, 4.93, 4.56], "O125": [3.47, -0.95, 6.33], "O183": [-6.56, 0.81, 3.84], "Hf65": [5.28, -0.38, 5.54], "Hf92": [6.07, 2.63, 4.72], "O164": [4.61, 3.71, 5.6], "Hf67": [-6.11, -3.2, 5.49], "O187": [6.2, 1.28, 6.43], "O190": [6.02, -1.86, 6.49]}}, "change of HSE06's formation energy in a cell of twice the area, eV": -0.03, "higher_forms_without_the_electronic_search": {"HSE06": [{"eV_higher": 0.04, "net_spin_moment_mu_B": 1, "new_bonds_angstrom": {"Hf60–O141": 2.5, "Hf66–O131": 2.35, "Hf91–O163": 2.39, "O99–W211": 2.05, "O113–W211": 1.96, "O121–W211": 2.16, "O141–W211": 2.03, "O162–W211": 2.09, "O172–W211": 2.02, "O173–W211": 2.12}, "broken_bonds_angstrom": {"Hf51–O122": 3.62, "Hf54–O148": 3.13, "Hf65–O178": 3.13, "Hf80–O163": 2.84, "Hf86–O162": 3.22, "Hf91–O140": 2.9}}], "r²SCAN": [{"eV_higher": 0.14, "net_spin_moment_mu_B": 1, "new_bonds_angstrom": {"Hf91–O163": 2.43, "O99–W211": 2.14, "O113–W211": 2.07, "O121–W211": 2.15, "O131–W211": 2.17, "O141–W211": 2.13, "O162–W211": 2.11, "O172–W211": 2.17, "O173–W211": 2.1}, "broken_bonds_angstrom": {"Hf51–O122": 3.53, "Hf54–O148": 3.01, "Hf65–O178": 3.11, "Hf86–O162": 3.15}}]}}, {"charge": "0", "formation_energy_eV": {"HSE06": 6.79, "HISS": 6.51, "r²SCAN": 6.57}, "in_HSE06": {"net_spin_moment_mu_B": 2, "atoms": [{"atom": "W211", "bonds_angstrom": {"O113": 2.057, "O162": 2.083, "O172": 2.099, "O141": 2.105, "O173": 2.128, "O99": 2.211, "O121": 2.219}, "iao_charge": 1.63}, {"atom": "Hf51", "bonds_angstrom": {"O195": 1.932, "O174": 2.089, "O189": 2.092, "O106": 2.127, "O140": 2.304, "O139": 2.339, "O126": 2.341}, "iao_charge": 1.56, "iao_charge_in_the_clean_stack": 1.57}, {"atom": "O122", "bonds_angstrom": {"Hf68": 1.959, "Hf86": 1.97}, "bond_angles_degrees": [113.1], "iao_charge": -0.75, "iao_charge_in_the_clean_stack": -0.77}, {"atom": "Hf54", "bonds_angstrom": {"O114": 1.993, "O177": 2.066, "O191": 2.101, "O127": 2.109, "O164": 2.109, "O102": 2.229}, "iao_charge": 1.52, "iao_charge_in_the_clean_stack": 1.52}, {"atom": "O148", "bonds_angstrom": {"Hf75": 2.04, "Hf66": 2.088, "Hf92": 2.122}, "bond_angles_degrees": [102.4, 110.8, 146.7], "iao_charge": -0.77, "iao_charge_in_the_clean_stack": -0.78}, {"atom": "Hf65", "bonds_angstrom": {"O190": 1.911, "O144": 2.038, "O125": 2.063, "O187": 2.094, "O177": 2.187, "O183": 2.329}, "iao_charge": 1.54, "iao_charge_in_the_clean_stack": 1.55}, {"atom": "O178", "bonds_angstrom": {"Hf62": 2.11, "Hf95": 2.113, "Hf67": 2.205}, "bond_angles_degrees": [92.1, 100.9, 167.0], "iao_charge": -0.8, "iao_charge_in_the_clean_stack": -0.86}, {"atom": "Hf86", "bonds_angstrom": {"O122": 1.97, "O106": 1.982, "O165": 2.11, "O194": 2.121, "O140": 2.143, "O175": 2.392}, "iao_charge": 1.55, "iao_charge_in_the_clean_stack": 1.58}], "new_bonds_angstrom": {"Hf60–O141": 2.45, "Hf66–O131": 2.32, "Hf90–O99": 2.56, "Hf91–O163": 2.49, "O99–W211": 2.21, "O113–W211": 2.06, "O121–W211": 2.22, "O141–W211": 2.1, "O162–W211": 2.08, "O172–W211": 2.1, "O173–W211": 2.13}, "broken_bonds_angstrom": {"Hf51–O122": 3.58, "Hf54–O148": 3.11, "Hf65–O178": 3.11, "Hf86–O162": 3.15}, "largest_move_of_a_host_atom_angstrom": {"within 5 Å": 1.13, "beyond": 0.57}, "hirshfeld_spins": {"W211": 1.57}, "hyperfine_couplings_MHz": [{"atom": "W211", "isotope": "W-183", "isotropic": -130.9, "principal_values": [-148.1, -142.7, -101.9]}, {"atom": "O172", "isotope": "O-17", "isotropic": 1.1, "principal_values": [-4.4, 1.5, 6.0]}, {"atom": "O141", "isotope": "O-17", "isotropic": -1.2, "principal_values": [-5.8, -1.6, 3.7]}, {"atom": "O113", "isotope": "O-17", "isotropic": -0.3, "principal_values": [-5.7, 0.0, 4.9]}], "localised_orbitals": [{"eV": -0.36, "spin": "up", "filling": 1.0, "share_on_the_near_atoms": 0.94, "largest_shares": {"W211": 0.63}}, {"eV": -0.1, "spin": "up", "filling": 1.0, "share_on_the_near_atoms": 0.95, "largest_shares": {"W211": 0.63}}], "included_correction_for_periodic_images_eV": -0.03, "near_atoms_angstrom": {"W211": [0.0, 0.0, 0.0], "O113": [-1.14, 1.43, -0.94], "O162": [0.09, -0.71, -1.96], "O172": [-0.16, -0.41, 2.05], "O141": [1.32, -1.64, 0.06], "O173": [1.76, 1.07, -0.55], "O99": [-1.5, -1.61, 0.22], "O121": [0.27, 1.86, 1.19], "Hf52": [-0.1, -3.3, -0.37], "Hf71": [3.28, -0.62, -0.1], "O131": [2.73, -0.29, 1.91], "Hf68": [-1.21, 1.01, -2.98], "Hf60": [1.45, -1.79, 2.5], "O116": [-2.37, 2.23, 1.13], "Hf82": [-0.93, 3.33, 0.18], "Hf77": [0.26, 1.43, 3.2], "O140": [-2.9, -0.45, -1.98], "O194": [-1.33, -3.34, -2.09], "O127": [2.26, 2.23, 2.79], "O122": [-1.52, -0.48, -4.21], "O126": [-3.22, 1.87, -2.64], "Hf86": [-2.4, -2.02, -3.36], "O175": [-3.79, -3.19, -1.8], "Hf66": [4.81, 0.57, 2.47], "O102": [0.69, 3.22, 4.38], "O139": [-5.33, -1.26, -1.3], "Hf62": [-4.98, 0.01, 2.81], "Hf51": [-4.83, 0.22, -3.04], "O189": [-5.45, 1.29, -1.36], "O106": [-4.28, -1.65, -3.89], "O165": [-1.87, -3.58, -4.67], "Hf54": [2.86, 2.85, 4.71], "O144": [4.97, -1.12, 3.62], "O177": [4.18, 1.26, 4.54], "O148": [5.25, 2.59, 2.73], "Hf95": [-3.51, -1.38, 5.36], "O178": [-5.29, -1.52, 4.23], "O114": [1.96, 2.16, 6.35], "O195": [-5.15, 1.34, -4.58], "Hf75": [5.3, 4.46, 1.9], "O125": [3.5, -0.94, 6.3], "O191": [2.77, 4.94, 4.55], "O174": [6.58, -0.77, -3.47], "Hf65": [5.3, -0.36, 5.48], "O183": [-6.58, 0.77, 3.93], "O164": [4.59, 3.7, 5.57], "Hf92": [6.07, 2.63, 4.69], "Hf67": [-6.05, -3.17, 5.47], "O187": [6.05, 1.33, 6.45], "O190": [6.12, -1.79, 6.45]}}, "change of HSE06's formation energy in a cell of twice the area, eV": -0.08, "higher_forms_without_the_electronic_search": {"HSE06": [{"eV_higher": 0.05, "net_spin_moment_mu_B": 2, "new_bonds_angstrom": {"O99–W211": 2.2, "O113–W211": 2.17, "O121–W211": 2.1, "O131–W211": 2.1, "O141–W211": 2.12, "O172–W211": 2.07, "O173–W211": 2.13}, "broken_bonds_angstrom": {"Hf54–O148": 2.98, "Hf65–O178": 3.03}}], "r²SCAN": [{"eV_higher": 0.08, "net_spin_moment_mu_B": 2, "new_bonds_angstrom": {"O99–W211": 2.18, "O113–W211": 2.18, "O121–W211": 2.11, "O131–W211": 2.1, "O141–W211": 2.12, "O172–W211": 2.09, "O173–W211": 2.15}}, {"eV_higher": 0.81, "net_spin_moment_mu_B": 0, "new_bonds_angstrom": {"Hf52–O162": 2.63, "Hf60–O141": 2.28, "Hf66–O131": 2.23, "Hf90–O99": 2.46, "Hf91–O163": 2.44, "O99–W211": 2.34, "O113–W211": 2.09, "O121–W211": 2.28, "O141–W211": 2.16, "O162–W211": 1.98, "O172–W211": 1.97, "O173–W211": 2.13}, "broken_bonds_angstrom": {"Hf51–O122": 3.7, "Hf54–O148": 3.02, "Hf64–O141": 3.06, "Hf65–O178": 3.04, "Hf66–O103": 2.83, "Hf68–O162": 2.85, "Hf86–O162": 3.22}}, {"eV_higher": 1.12, "net_spin_moment_mu_B": 0, "new_bonds_angstrom": {"Hf64–O194": 2.61, "O99–W211": 2.13, "O113–W211": 2.2, "O121–W211": 2.14, "O131–W211": 2.1, "O141–W211": 2.16, "O172–W211": 2.01, "O173–W211": 2.13}, "broken_bonds_angstrom": {"Hf80–O194": 3.14}}, {"eV_higher": 1.28, "net_spin_moment_mu_B": 0, "new_bonds_angstrom": {"Hf66–O127": 2.5, "Hf73–O152": 2.51, "O99–W211": 2.04, "O113–W211": 1.85, "O131–W211": 2.11, "O141–W211": 2.04, "O172–W211": 2.02, "O173–W211": 2.34}, "broken_bonds_angstrom": {"Hf91–O113": 3.02}}, {"eV_higher": 1.4, "net_spin_moment_mu_B": 0, "new_bonds_angstrom": {"Hf66–O131": 2.45, "O99–W211": 2.2, "O113–W211": 2.07, "O121–W211": 2.12, "O141–W211": 1.98, "O172–W211": 1.96, "O173–W211": 2.17}, "broken_bonds_angstrom": {"Hf54–O148": 3.07, "Hf65–O178": 3.02}}]}}, {"charge": "−1", "formation_energy_eV": {"HSE06": 8.88, "HISS": 8.77}, "in_HSE06": {"net_spin_moment_mu_B": 1, "atoms": [{"atom": "W211", "bonds_angstrom": {"O172": 2.064, "O162": 2.065, "O113": 2.093, "O173": 2.142, "O141": 2.186, "O99": 2.346, "O121": 2.452}, "iao_charge": 1.32}, {"atom": "Hf51", "bonds_angstrom": {"O195": 1.947, "O174": 2.077, "O189": 2.117, "O106": 2.126, "O139": 2.276, "O126": 2.295, "O140": 2.34}, "iao_charge": 1.55, "iao_charge_in_the_clean_stack": 1.57}, {"atom": "O122", "bonds_angstrom": {"Hf68": 1.962, "Hf86": 1.973}, "bond_angles_degrees": [114.6], "iao_charge": -0.76, "iao_charge_in_the_clean_stack": -0.77}, {"atom": "Hf54", "bonds_angstrom": {"O114": 2.002, "O177": 2.068, "O191": 2.093, "O127": 2.094, "O164": 2.119, "O102": 2.224}, "iao_charge": 1.51, "iao_charge_in_the_clean_stack": 1.52}, {"atom": "O148", "bonds_angstrom": {"Hf75": 2.042, "Hf66": 2.086, "Hf92": 2.119}, "bond_angles_degrees": [103.4, 111.5, 144.7], "iao_charge": -0.77, "iao_charge_in_the_clean_stack": -0.78}, {"atom": "Hf64", "bonds_angstrom": {"O162": 2.028, "O101": 2.077, "O188": 2.08, "O109": 2.097, "O193": 2.136, "O159": 2.16}, "iao_charge": 1.55, "iao_charge_in_the_clean_stack": 1.61}, {"atom": "O141", "bonds_angstrom": {"Hf71": 2.09, "W211": 2.186, "Hf52": 2.194, "Hf60": 2.202}, "bond_angles_degrees": [86.5, 94.6, 98.0, 101.3, 107.5, 150.7], "iao_charge": -0.74, "iao_charge_in_the_clean_stack": -0.78}, {"atom": "Hf65", "bonds_angstrom": {"O190": 1.917, "O144": 2.032, "O125": 2.079, "O187": 2.108, "O177": 2.171, "O183": 2.316}, "iao_charge": 1.53, "iao_charge_in_the_clean_stack": 1.55}], "new_bonds_angstrom": {"Hf49–O130": 2.46, "Hf52–O162": 2.31, "Hf60–O141": 2.2, "Hf66–O131": 2.21, "Hf90–O99": 2.42, "Hf91–O163": 2.36, "O99–W211": 2.35, "O113–W211": 2.09, "O121–W211": 2.45, "O141–W211": 2.19, "O162–W211": 2.06, "O172–W211": 2.06, "O173–W211": 2.14}, "broken_bonds_angstrom": {"Hf51–O122": 3.75, "Hf54–O148": 3.0, "Hf64–O141": 3.16, "Hf65–O178": 3.05, "Hf68–O162": 3.13, "Hf80–O163": 2.91, "Hf86–O162": 3.17, "Hf87–O161": 3.0}, "largest_move_of_a_host_atom_angstrom": {"within 5 Å": 1.49, "beyond": 0.53}, "hirshfeld_spins": {"W211": 0.85}, "hyperfine_couplings_MHz": [{"atom": "W211", "isotope": "W-183", "isotropic": -127.9, "principal_values": [-187.6, -109.8, -86.5]}, {"atom": "O162", "isotope": "O-17", "isotropic": -2.1, "principal_values": [-12.1, 1.8, 4.1]}, {"atom": "O172", "isotope": "O-17", "isotropic": 1.2, "principal_values": [-12.0, 5.3, 10.1]}, {"atom": "Hf52", "isotope": "Hf-177", "isotropic": 3.7, "principal_values": [2.6, 3.7, 4.7]}], "localised_orbitals": [{"eV": 0.51, "spin": "up", "filling": 1.0, "share_on_the_near_atoms": 0.95, "largest_shares": {"W211": 0.67}}, {"eV": 0.81, "spin": "up", "filling": 1.0, "share_on_the_near_atoms": 0.93, "largest_shares": {"W211": 0.58}}, {"eV": 1.27, "spin": "down", "filling": 1.0, "share_on_the_near_atoms": 0.91, "largest_shares": {"W211": 0.53}}], "included_correction_for_periodic_images_eV": 0.01, "near_atoms_angstrom": {"W211": [0.08, -0.15, 0.01], "O113": [-0.98, 1.34, -1.0], "O172": [-0.16, -0.41, 2.04], "O173": [1.74, 1.07, -0.57], "O162": [0.23, -1.29, -1.71], "O121": [0.32, 1.96, 1.24], "O141": [1.5, -1.78, 0.33], "O99": [-1.65, -1.71, 0.32], "Hf52": [-0.1, -3.13, -0.35], "Hf71": [3.19, -0.61, -0.06], "Hf82": [-0.89, 3.26, 0.14], "O116": [-2.37, 2.21, 1.07], "O131": [2.77, -0.25, 1.99], "Hf60": [1.48, -1.78, 2.53], "Hf68": [-1.36, 1.1, -2.97], "Hf77": [0.31, 1.43, 3.19], "O140": [-2.92, -0.4, -1.96], "O193": [2.75, -0.3, -2.37], "Hf64": [1.72, -2.11, -2.8], "O127": [2.34, 2.22, 2.79], "O122": [-1.39, -0.53, -4.07], "Hf86": [-2.41, -2.03, -3.29], "O109": [3.45, -2.5, -1.69], "O126": [-3.34, 1.88, -2.67], "O101": [1.18, -4.03, -2.21], "O188": [0.61, -2.95, -4.36], "Hf66": [4.74, 0.62, 2.52], "O102": [0.73, 3.22, 4.36], "O159": [3.12, -1.63, -4.37], "O139": [-5.37, -1.19, -1.3], "Hf51": [-4.91, 0.24, -3.01], "O189": [-5.56, 1.39, -1.36], "O106": [-4.28, -1.61, -3.86], "Hf54": [2.9, 2.86, 4.71], "O144": [4.99, -1.1, 3.63], "O177": [4.19, 1.25, 4.61], "O148": [5.22, 2.62, 2.82], "O114": [1.98, 2.17, 6.35], "O195": [-5.29, 1.35, -4.56], "Hf75": [5.32, 4.46, 1.94], "O191": [2.79, 4.94, 4.56], "O125": [3.53, -0.94, 6.34], "O174": [6.54, -0.79, -3.46], "Hf65": [5.34, -0.37, 5.49], "O183": [-6.55, 0.79, 3.98], "O164": [4.62, 3.71, 5.6], "Hf92": [6.1, 2.63, 4.74], "O187": [6.1, 1.32, 6.5], "O190": [6.13, -1.8, 6.49]}}, "change of HSE06's formation energy in a cell of twice the area, eV": 0.01}], "to_add_to_HSE06's_formation_energies_eV": {"with W from monolayer WSe₂ that is in equilibrium with the element Se": 1.91, "with Hf from amorphous HfO₂ that is in equilibrium with the element O": -10.51}, "charges_tried_and_not_held": {"HSE06": {"−2": "an electron lay in the stack's own empty states, wholly or in part"}, "r²SCAN": {"−1": "an electron lay in the stack's own empty states, wholly or in part", "−2": "an electron lay in the stack's own empty states, wholly or in part"}}, "agreement_of_the_functionals": {"formation_energies_of_one_sign": "4 of 4"}, "run_times": ["r²SCAN relaxation in our DFT code, 25 runs (210 atoms): 117 to 2,541 s each on 16 vCPUs (AMD EPYC, AMD EPYC 9755, Intel Xeon, Intel Xeon 6975P-C, Intel Xeon Platinum 8488C).", "search of the defect's forms with the learned potential PET-MAD, 2 runs (210 atoms): 186 to 265 s each on 16 vCPUs (AMD EPYC).", "r²SCAN single point with a search for lower states in our DFT code, 4 runs (210 atoms): 303 to 470 s each on 32 vCPUs (AMD EPYC).", "r²SCAN rough single points on the proposed forms in our DFT code, 2 runs (210 atoms): 138 to 371 s each on 16 vCPUs (AMD EPYC, Intel Xeon).", "relaxations with a learned potential, and not DFT, 6 runs (210 atoms): 4 to 9 s each on one shared H100.", "r²SCAN relaxation in our DFT code, 4 runs (210 atoms): 18 to 27 s each on one H100.", "HSE06 relaxation in our DFT code, 2 runs (210 to 420 atoms): 37 to 58 s each on one H200.", "HSE06 single point with a search for lower states in our DFT code (210 atoms): 66 s on one H200.", "HSE06 relaxation in our DFT code, 11 runs (210 to 420 atoms): 24 to 263 s each on one H100.", "HSE06 single point with a search for lower states in our DFT code, 8 runs (210 atoms): 68 to 144 s each on one H100.", "HISS single point with a search for lower states in our DFT code, 4 runs (210 atoms): 107 to 161 s each on one H100.", "HISS single point with a search for lower states in our DFT code (210 atoms): 122 s on one H200.", "TASK single point with a search for lower states in our DFT code, 4 runs (210 atoms): 27 to 68 s each on one H100.", "TASK single point with a search for lower states in our DFT code (210 atoms): 364 s on 32 vCPUs (AMD EPYC)."]}